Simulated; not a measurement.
{"formula": "FeSeCl7", "space_group": "P1", "property": "magnetocrystalline anisotropy and orbital moments", "method": {"name": "r²SCAN with spin–orbit coupling, in the projected form, by second variation, without the spins' canting", "program": "dft", "known_error": "On insulators with first-row d³ or high-spin d⁵ ions in our tests, it missed the measured anisotropy by up to 0.35 meV per magnetic atom. On eight of those in the DFT code, second variation missed by up to 0.13 meV, which was half of that crystal's measured value, and gave the wrong sign for one with a tiny anisotropy. r²SCAN has no unique form for spins that can tilt. On 60 random magnets with small cells, in the DFT code but with older PAW data and coarser k-meshes, the spin–orbit part in its multicollinear form, which we trust less, differed from the projected form's by a median of 21%, and had the other sign for 6."}, "notes": ["In the calculated order, spins are opposed in all of the Fe1–Fe2 pairs at 6.25 Å and in none of the Fe1–Fe1 pairs at 6.28 Å. An element's sites are numbered as they come in the structure. The real crystal's pattern can be another.", "The anisotropy is for 0 K, and includes the dipolar energy. We haven't tested the orbital moments against measurements.", "The remaining notes are on the crystal's structure and ground state.", "In our tests on five chlorides and bromides, the gap in r²SCAN with a U was up to 1.5 eV too narrow.", "r²SCAN+U+rVV10 can choose the wrong magnetic order, or give one to a crystal that really has none."], "caution": "Some of these results are doubtful; see the notes after them.", "structure": {"cell": {"a": 6.281, "b": 8.143, "c": 9.666, "alpha": 85.2, "beta": 77.48, "gamma": 82.95}, "sites": [["Fe", "1a", 0, 0, 0], ["Fe", "1a", 0.2652, 0.4294, 0.4361], ["Se", "1a", 0.4577, 0.3916, 0.9554], ["Se", "1a", 0.6829, 0.8264, 0.4289], ["Cl", "1a", 0.0482, 0.6444, 0.5339], ["Cl", "1a", 0.1801, 0.3632, 0.2381], ["Cl", "1a", 0.1723, 0.5025, 0.8758], ["Cl", "1a", 0.222, 0.2193, 0.5894], ["Cl", "1a", 0.3467, 0.0579, 0.9491], ["Cl", "1a", 0.4285, 0.9244, 0.3152], ["Cl", "1a", 0.4841, 0.8082, 0.6411], ["Cl", "1a", 0.5687, 0.6193, 0.0018], ["Cl", "1a", 0.6104, 0.4901, 0.3883], ["Cl", "1a", 0.6817, 0.3559, 0.7534], ["Cl", "1a", 0.7822, 0.2159, 0.0941], ["Cl", "1a", 0.817, 0.0538, 0.4492], ["Cl", "1a", 0.9125, 0.9182, 0.8147], ["Cl", "1a", 0.9881, 0.7884, 0.1631]], "relaxed_in": "r²SCAN+U+rVV10 (U = 2.5 eV on Fe)", "starting_structure": "a measured one from the Crystallography Open Database"}, "values": {"anisotropy_constant_MJ_per_m3": 0.041, "anisotropy_energy_meV_per_magnetic_atom": 0.062, "easy_axis": "[1 −0.23 −0.12]", "hard_axis": "[0.07 0.30 1]", "direction_is_clear_of_the_known_error": false, "orbital_moments_μB": {"spins along [1 −0.23 −0.12]": {"Fe1": 0.03, "Fe2": 0.03, "Cl1": 0.003, "Cl2": 0.004, "Cl4": 0.007, "Cl5": 0.002, "Cl9": 0.002, "Cl11": 0.003, "Cl13": 0.007, "Cl14": 0.004}, "spins along [0.28 1 −0.33]": {"Fe1": 0.03, "Fe2": 0.027, "Cl1": 0.004, "Cl2": 0.005, "Cl4": 0.003, "Cl5": 0.004, "Cl9": 0.004, "Cl11": 0.003, "Cl13": 0.007, "Cl14": 0.002}}}, "ground_state": {"method": "r²SCAN+U+rVV10", "program": "dft", "energy_above_hull_meV_per_atom": 19, "magnetic_order": "ferrimagnetic", "kind_of_order_is_decided_in_this_method": false}, "notes_on_the_results": {"notes": ["Spin–orbit coupling is added to the collinear state by second variation. In r²SCAN the spin moments within atomic spheres are Fe1 3.76, Fe2 −3.76, Cl1 −0.15, Cl2 −0.15, Cl4 −0.20, Cl5 0.14, Cl9 −0.14, Cl11 0.15, Cl13 0.20, Cl14 0.14 μB. This calculation leaves out the U, so its moments and gap differ from the ground state's. Without spin–orbit coupling, and on a rough k-mesh, the gap is about 2.1 eV.", "The easiest direction comes out as [1 −0.23 −0.12]. Spins along [0.28 1 −0.33] cost 0.062 meV per magnetic atom more, and along [0.07 0.30 1], the hardest, 0.125. The barrier between the first two is K = 0.041 MJ/m³. In our tests on insulators semilocal functionals have missed by as much as this K, so which direction is easiest is in some doubt.", "In meV per magnetic atom, the energy along [0.28 1 −0.33] less that along [1 −0.23 −0.12] is made of +0.051 from spin–orbit coupling in second variation and +0.011 from the dipolar fields between the atoms (without a sample's shape). Half the change in each element's spin–orbit energy is Fe +0.029, Se −0.001, Cl +0.022. That splits what two elements cause together equally between them, and would add up to the first part if second order were exact.", "Orbital moments are means over a site's atoms, projected on orthogonalised (Löwdin) atomic orbitals, in second variation, and positive where parallel to the atom's spin.", "The dipolar part is summed over the spin density of the run without spin–orbit coupling. It leaves out each atom's field on itself, taking an atom to be all the points that lie nearest to it.", "In its projected form, r²SCAN sees the spin density only along the direction that is being tested, so a tilt of the spins away from that direction has no exchange field. Symmetry lets the spins cant when they lie along some of these directions. The projected form leaves out the energy of that canting, which can exceed the whole anisotropy, and reverse its sign. Second variation in the multicollinear form, which includes canting but can also give an ion a false anisotropy, above all one of spin ½, would make the whole energy along [0.28 1 −0.33] less that along [1 −0.23 −0.12] +0.057 meV per magnetic atom, in place of +0.062.", "The finest k-mesh has 192 points, with a smearing of 0.05 eV. The directions are compared by their free energies at that smearing. The PAW data and the cutoff, of 561 eV, are the defaults of the DFT code.", "The remaining notes are on the crystal's structure and ground state.", "Its opposed Fe moments are equal, as in an antiferromagnet, and it counts as ferrimagnetic only because no symmetry relates their sites."]}, "run_times": {"this_property": ["r²SCAN single point (18 atoms, 24 k-points, spin-polarised): 53 s on 4 vCPUs (Intel Xeon).", "NumPy and SciPy, dipolar sum over the spin density: 30 s on 4 vCPUs (Intel Xeon).", "r²SCAN single point with force-theorem magnetic anisotropy, continued from the converged state, 3 runs (18 atoms, 24 k-points, spin-polarised): from 2.5 min to 11 min (192-point k-mesh for the non-self-consistent bands) on 4 vCPUs (Intel Xeon), summing to 22 min.", "Together these used 92 vCPU-minutes."]}}